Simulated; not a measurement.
{"formula": "K3Cu2CoF9", "space_group": "P4/mmm", "property": "a calculation that gave no result", "of": {"calculation": "magnetocrystalline anisotropy", "settings": {"functional": "r2SCAN", "self-consistent": false}}, "method": {"name": "magnetocrystalline anisotropy, for the crystal as relaxed in r²SCAN+U (U = 3 eV on Cu and 2.3 eV on Co)", "program": "dft"}, "notes": ["The remaining notes are on the crystal's structure and ground state.", "In our tests on five chlorides and bromides, the gap in r²SCAN with a U was up to 1.5 eV too narrow. We have tested no fluoride, whose gap may be several eV too narrow.", "r²SCAN+U can choose the wrong magnetic order, or give one to a crystal that really has none.", "Where Cu is beyond divalent, the gap and the moments can be false: r²SCAN with a U gave both to LaCuO₃, whose films are paramagnetic metals (Wang et al., arXiv:2504.07369, 2025)."], "structure": {"cell": {"a": 4.11, "c": 11.703}, "sites": [["K", "1a", 0, 0, 0], ["K", "2g", 0, 0, 0.3259], ["Cu", "2h", 0.5, 0.5, 0.164], ["Co", "1d", 0.5, 0.5, 0.5], ["F", "1c", 0.5, 0.5, 0], ["F", "2e", 0, 0.5, 0.5], ["F", "2h", 0.5, 0.5, 0.3272], ["F", "4i", 0, 0.5, 0.1642]], "relaxed_in": "r²SCAN+U (U = 3 eV on Cu and 2.3 eV on Co)", "starting_structure": "a calculated one, made by putting other elements into a structure from the Materials Project or the Crystallography Open Database and relaxing it with the learned potential PET-OMat"}, "ground_state": {"method": "r²SCAN+U", "program": "dft", "energy_above_hull_meV_per_atom": 19, "magnetic_order": "antiferromagnetic"}, "notes_on_the_results": {"notes": ["The anisotropy is not settled, since the spins' response to spin–orbit coupling comes out unstable. An unstable response may be the method's fault, or the calculated collinear order may be no minimum."]}, "run_times": {"this_calculation": ["r²SCAN single point with force-theorem magnetic anisotropy, stopped by an error, 5 runs (30 atoms, spin-polarised): from 4.7 min (25 k-points) to 44 min (110 k-points) on 16 vCPUs (Intel Xeon), summing to 96 min.", "r²SCAN single point with force-theorem magnetic anisotropy (30 atoms, 25 k-points, spin-polarised): 4.8 min on 16 vCPUs (Intel Xeon).", "Together these used 27 vCPU-hours."]}}